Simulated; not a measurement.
{"formula": "NaBH4", "space_group": "P4_2/nmc", "property": "point defect", "of": {"defect": "Si on B's site"}, "method": {"name": "DD-RSH-CAM supercell at one k-point, with the atoms held where r²SCAN left them after a search in PBEsol, and corrected for its size", "program": "VASP 6.6.1, with our DFT code for the band gap and the permittivities, and pydefect 0.10.1 for the correction", "known_error": "Seventeen donors' levels were 0.19 eV from measured ones on average, but the six deeper than 0.1 eV were 0.4 off and the worst 1.7."}, "notes": ["Charges from +1 to −1 were calculated, in a supercell of 96 atoms whose images lie 10.4 Å apart. There, at one mean-value k-point, away from Γ, VASP relaxed eleven defect structures with PBEsol, and then, with r²SCAN, the best at each charge that the defect held. A relaxation stops, often at its first step in the second functional, once it is predicted to gain under 4 meV more in the first or 8 meV in the second, and that gain is counted. One that runs out of steps may have up to 50 meV left. The size correction (after Kumagai and Oba) uses a static permittivity of 4.9 to 7.6 by axis.", "Only the nearest neighbours are listed, so longer bonds may be left out.", "The remaining notes are on the crystal's structure and ground state.", "The gap in r²SCAN is typically 20 to 30% too narrow, by our tests."], "caution": "Some of these results are doubtful; see the notes after them.", "structure": {"origin_choice": 2, "cell": {"a": 4.294, "c": 5.803}, "sites": [["Na", "2a", 0.75, 0.25, 0.75], ["B", "2b", 0.75, 0.25, 0.25], ["H", "8g", 0.25, 0.5175, 0.6295]], "relaxed_in": "r²SCAN", "starting_structure": "a calculated one from the Materials Project"}, "values": {"host_band_gap_eV": 9.95, "stable_charges": [1, -1], "further_charges_may_be_stable": true, "transition_levels": [{"charges": "+1/-1", "above_valence_band_eV": 6.72, "below_conduction_band_eV": 3.22}]}, "ground_state": {"method": "r²SCAN", "program": "our DFT code", "energy_above_hull_meV_per_atom": 0, "magnetic_order": "none"}, "notes_on_the_results": {"notes": ["VASP then ran DD-RSH-CAM on three of the defect's structures and on the perfect cell, with the atoms held. Those are the states that were stable in r²SCAN or might become so, and the hybrid hasn't tested any other charge. The valence-band top is the perfect cell's highest level, moved by r²SCAN's step from its k-point to the true top, and the gap of 9.9 eV is DD-RSH-CAM's by our DFT code. DD-RSH-CAM's share of exact exchange falls from 100% at short range to 40% at long range, which is the inverse of the crystal's electronic permittivity, and is half way between at 0.4 Å.", "As the Fermi level rises through the gap, the defect's charge goes from +1 to −1. (+1/−1) lies 6.72 eV above the valence-band top and 3.22 eV below the conduction-band bottom. It takes more than one electron at once, but there the charge 0 lies 0.07 eV higher, so near that a negative U isn't shown.", "Counting from the valence-band top, the study from r²SCAN's energies, in HSE06's gap of 7.6 eV, has (+1/0) at 5.15 eV; (0/−1) at 5.15 eV. That puts (+1/0) 2.47 eV and (0/−1) 2.47 eV below HSE06's conduction-band bottom.", "At a charge of +1, it has 4 H at 1.47 Å, where B had 4 H at 1.22 Å. At a charge of −1, it has 4 H at 1.54 to 1.68 Å, where B had 4 H at 1.22 Å, and 2 H atoms have moved 1.1 to 1.2 Å off their sites.", "At a charge of −1 at least one starting structure didn't settle, or rearranged the whole cell, and is left out.", "The remaining notes are on the crystal's structure and ground state.", "The crystal's relaxation began in space group P-42_1c with 12 atoms in the primitive cell, and ended within 0.03 Å of the higher symmetry of space group P4_2/nmc."]}, "run_times": {"this_property": ["Our DFT code, r²SCAN DFPT permittivity and Born charges with their ground state (12 atoms, 96 k-points, further k-points of its own for the field's response): 11 s on 4 vCPUs (Intel Xeon).", "Our DFT code, RPA@r²SCAN dielectric matrix at one q-point with its ground state (12 atoms, 4 k-points, 960 empty bands, 150 eV screening cutoff): 5 s on 16 vCPUs (AMD EPYC).", "Our DFT code, DD-RSH-CAM single point (12 atoms, 54 k-points): 11 s on 16 vCPUs (AMD EPYC).", "Our DFT code, DD-RSH-CAM's screened stand-in single point with band energies (12 atoms, 54 k-points, bands at 4 k-points): 10 s on 16 vCPUs (AMD EPYC).", "Our DFT code, r²SCAN single point, 2 runs (12 atoms): 4 s (96 k-points) and 6 s (360 k-points) on 4 vCPUs (Intel Xeon).", "Our DFT code, HSE06 single point with band energies (12 atoms, 54 k-points, bands at 4 k-points): 17 s on 16 vCPUs (AMD EPYC).", "Our DFT code, r²SCAN single point with band energies (12 atoms, 245 k-points, bands at 4 k-points): 5 s on 4 vCPUs (Intel Xeon).", "Our DFT code, r²SCAN DFPT Γ-point phonons, permittivity and Born charges with their ground state (12 atoms, 96 k-points, further k-points of its own for the field's response): 15 s on 16 vCPUs (AMD EPYC).", "pydefect, finite-size charge corrections, 12 runs: 2 to 4 s each on 4 vCPUs (AMD EPYC), summing to 29 s.", "Its runs, timed or not, include those on the perfect crystal, and the semilocal search for the defect's structures."]}}